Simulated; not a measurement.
{"formula": "Mn2SnS6", "space_group": "C2/m", "property": "band gap", "method": {"name": "HSE06, without phonons or spin–orbit coupling, but for the values that name the coupling", "program": "dft", "known_error": "In our tests on 44 magnetic insulators of 3d metals, HSE06 missed the measured gap, mostly an edge of absorption, by 0.7 eV on average, and was usually too wide."}, "notes": ["Whether the gap is direct is judged in the zone of the magnetic cell, which is twice as large as the crystal's primitive cell and folds its bands.", "That is with the moments along c, and is only an estimate, since a magnet's band edges may be other states in the two methods.", "The remaining notes are on the crystal's structure and ground state.", "r²SCAN+rVV10 can choose the wrong magnetic order, or give one to a crystal that really has none."], "caution": "The crystal's structure or ground state is in some doubt; see the notes after the results.", "structure": {"cell": {"a": 13.09, "b": 3.481, "c": 8.176, "beta": 105.53}, "sites": [["Mn", "4i", 0.3286, 0, 0.6633], ["Sn", "2a", 0, 0, 0], ["S", "4i", 0.1499, 0, 0.5193], ["S", "4i", 0.1981, 0, 0.1547], ["S", "4i", 0.5156, 0, 0.784]], "relaxed_in": "r²SCAN+rVV10", "starting_structure": "a calculated one from the Alexandria database"}, "values": {"band_gap_eV": 1.0, "gap_type": "indirect", "least_direct_gap_eV": 1.22, "band_gap_with_spin_orbit_eV": 1.0}, "ground_state": {"method": "r²SCAN+rVV10", "program": "dft", "energy_above_hull_meV_per_atom": 28, "band_gap_eV": 0.76, "band_gap_with_spin_orbit_eV": 0.76, "magnetic_order": "antiferromagnetic"}, "notes_on_the_results": {"notes": ["Spin–orbit coupling doesn't change the gap in r²SCAN+rVV10 on this structure, and so is taken not to change HSE06's.", "The remaining notes are on the crystal's structure and ground state.", "The crystal's relaxation moved far from the starting structure."]}, "run_times": {"this_property": ["HSE06 single point with band energies (18 atoms, 24 k-points, bands at 8 k-points, spin-polarised): 71 s on 16 vCPUs (AMD EPYC).", "PBEsol+U single point, 6 runs (18 atoms, 12 k-points, spin-polarised): 6 to 14 s each on 4 vCPUs (AMD EPYC), summing to 58 s.", "PBEsol+U search for the lowest filling of the orbitals (18 atoms, 12 k-points, spin-polarised, light settings): 8 s on 4 vCPUs (AMD EPYC).", "HSE06 single point with band energies (18 atoms, 24 k-points, bands at 8 k-points, spin-polarised): 8.4 min on 16 vCPUs (AMD EPYC).", "Together these used 2.6 vCPU-hours."]}}